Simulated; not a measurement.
{"formula": "LaNi4In6", "space_group": "I-42m", "property": "optical response and colour of a metal", "method": {"name": "r²SCAN", "program": "dft", "known_error": "In our tests on 21 metals, its reflectance near 633 nm missed the measured one by 4 percentage points in the median, but by 19 to 28 in copper, TiN and AuAl₂, and in an earlier test by 38 in VN."}, "notes": ["The spectrum is that of independent particles, without local fields or spin–orbit coupling. The free electrons' damping isn't calculated, but taken as 0.1 eV. The transitions between bands are smeared by 0.1 eV, and their lifetimes, which would smooth peaks and dips, are left out.", "A reflectance is a flat surface's at normal incidence, and the colour is that of its mirror reflection in daylight. They and ε are means over polarisations. The film is free-standing and has that mean ε, and the sunlight is AM1.5G. The sphere is far smaller than the wavelength, and a value for a range is a mean over photon energy.", "r²SCAN misplaces the f levels of La, so the transitions from or to them are unreliable.", "The lowest plasmon is taken as the first energy at which ε₁ rises through zero with an ε₂ under 2, or under 5 if that zero is sharp. The strongest peak of energy loss can lie far higher. Over 8 eV ε₁ often grazes zero, so the plasmon can be many eV wide, and another zero could have counted. Its energy hasn't been tested against measurement."], "values": {"unscreened_plasma_energy_of_free_electrons_eV": 2.19, "least_unscreened_plasma_energy_over_polarisations_eV": 1.97, "polarisation_of_plasmon_and_onset": "across c", "lowest_plasmon_eV": 12.13, "interband_onset_eV": null, "reflectance_percent": {"450 nm": 55, "550 nm": 59, "633 nm": 59, "650 nm": 58}, "permittivity_at_633_nm": {"ε1": 6.4, "ε2": 32}, "interband_ε2": {"0.5 eV": 24, "0.75 eV": 35, "1 eV": 42, "1.25 eV": 32, "1.5 eV": 26, "2 eV": 33, "3 eV": 17, "5 eV": 7.6}, "colour_CIELAB": {"L*": 81, "a*": 0, "b*": 4, "C*": 4}, "sunlight_absorbed_by_an_opaque_piece_percent": 43, "daylight_through_a_10_nm_film_percent": 17, "width_of_hyperbolic_range_eV": 0.0, "absorption_of_a_small_sphere_in_water_um2_per_um3": {"400 to 700 nm": 12, "700 to 1350 nm": 3.7}, "mean_interband_ε2_from_800_to_2500_nm": 33}, "structure": {"cell": {"a": 6.724, "c": 9.523}, "sites": [["La", "2a", 0, 0, 0], ["Ni", "8i", 0.1625, 0.1625, 0.4283], ["In", "4c", 0, 0.5, 0], ["In", "8i", 0.183, 0.183, 0.7067]], "relaxed_in": "r²SCAN", "starting_structure": "a calculated one from the Alexandria database"}, "ground_state": {"method": "r²SCAN", "program": "dft", "energy_above_hull_meV_per_atom": 2, "magnetic_order": "none"}, "notes_on_the_results": {"notes": ["The free electrons' plasma energy is 2.19 eV (2.3 across c and 2.0 along c). The plasmon is given for light polarised across c, where the crystal conducts best. That polarisation's ε₁ first rises through zero at 0.35 eV, but with an ε₂ of 46 that is too damped to count as a plasmon. The lowest zero that is sharp, or has little loss, is the plasmon at 12.13 eV.", "Up to 8 eV, the mean ε₂ of the transitions between bands has local peaks of 42 at 1.0 eV and 32 at 2.0 eV. For light polarised across c, the ε₂ of the transitions between bands is already over 1 at 0.3 eV, the lowest energy that is looked at, so no onset is given. A clear window, in which it stays under 1 just above the plasmon, is looked for only where the plasmon lies under 5 eV.", "At 633 nm, depending on the polarisation, it reflects 60% across c and 56% along c, a contrast of 4 points.", "The absorption of a small sphere of it in water has no strong, clear peak between 0.5 and 5 eV, but rises to 71 μm² per μm³ by 5 eV. The sphere's plasmon needs ε₁ near −3.5 and a small ε₂.", "From 2.03 eV to 2.23 eV, ε₁ is negative for one polarisation and positive for another. But to count as hyperbolic it has to be larger in size than ε₂ in both, and no such range is 0.05 eV wide. Within that stretch it comes nearest at 2.10 eV, where ε is −3.9 + 30i across c and 4.1 + 32i along c."]}, "run_times": {"this_property": ["r²SCAN single point with independent-particle optics (11 atoms, 7×7×7 k-mesh, 178 bands, k·p interpolation between the k-points): 2.1 min on 4 vCPUs (AMD EPYC)."]}}